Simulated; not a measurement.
{"formula": "Ta6W5Al", "space_group": "Immm", "property": "Bader charges", "method": {"name": "r²SCAN, with Bader's analysis of the density", "program": "our DFT code", "known_error": "In our tests on over 100 crystals, our DFT code's and VASP's mean charges of an element differed by 0.01 e in the median, and by about 0.3 e at most, in perchlorates, where our DFT code's match a calculation with all the electrons."}, "notes": ["Sites are numbered by element in the order of the structure's list, and are given only where an element's atoms differ by 0.05 e or more.", "A Bader charge is not an oxidation state: in a salt it's usually smaller, and in an alloy it also counts how the atoms share the space.", "Our own script averages the atoms' charges, and gives any maximum of the density on a bond between two like atoms of a non-metal or metalloid to those atoms.", "Electrons between the atoms, as in an electride, count as an atom's unless the density has a maximum there.", "The values leave out spin–orbit coupling."], "structure": {"cell": {"a": 4.548, "b": 6.459, "c": 13.731}, "sites": [["Ta", "4g", 0, 0.2431, 0], ["Ta", "8l", 0, 0.2528, 0.3321], ["W", "2b", 0, 0.5, 0.5], ["W", "4i", 0, 0, 0.1682], ["W", "4j", 0.5, 0, 0.3394], ["Al", "2c", 0.5, 0.5, 0]], "relaxed_in": "r²SCAN", "starting_structure": "a calculated one from the Alexandria database"}, "values": {"mean_charges_e": {"Ta": 0.63, "W": -0.82, "Al": 0.34}, "charges_of_unlike_sites_e": {"Ta1": 0.57, "Ta2": 0.66, "W1": -0.94, "W2": -0.68, "W3": -0.92}, "mean_basin_volumes_Å3": {"Ta": 15.3, "W": 19.5, "Al": 12.6}}, "ground_state": {"method": "r²SCAN", "program": "our DFT code", "energy_above_hull_meV_per_atom": 36, "magnetic_order": "none"}, "run_times": {"this_property": ["Our DFT code, r²SCAN single point with Bader charges (12 atoms, 480 k-points): 25 s on 16 vCPUs (AMD EPYC)."]}}